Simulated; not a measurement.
{"series": "Knocking atoms off bare amorphous InGaZnO₄, then modified (O replaced by 2 Br: 1 in the cell, or 0.9 per nm²), along the normal", "what_changes": "the kicked atoms", "about": "These values are gathered from the members' own records, and the series may have further members that aren't given here. A pair of members is compared in the methods that have both. The methods disagree on it if two put it in opposite orders, each by more than any stated margin, and it's otherwise too close to tell if one is within that margin. Signs are counted likewise. A percentage is null where the mean size is within the margin. Agreement between methods doesn't show that they're right.", "quantities": [{"quantity": "the least kick that takes it off, in eV", "methods_and_checks": ["Molecular dynamics in r²SCAN in VASP, on few k-points, with each threshold found to within 3%. Where surfaces are compared, each has one site, chosen for its few bonds to the host, and beside a foreign atom if any is. It needn't be the easiest site. A group's atoms all get the same velocity, and the threshold for a recoil of just one of them could be quite different. A sample was searched again in other functionals. Three thresholds in r²SCAN were checked against electron-beam damage. A threshold's largest part is the energy to free an atom, which was checked by 24 elements' cohesive energies, without zero-point or spin–orbit terms. In r²SCAN those are a mean of 0.36 eV (6%) off, and the differences between elements 0.51 eV (25%), of which 94% have the right sign. The three thresholds meet the marks that were set beforehand, and those differences miss theirs, of 20%. Neither check has a surface of this sort, so it's unchecked."], "members": [{"member": "Br from atom 92, with 3 bonds to Zn", "note": "After a weaker kick it comes back while moving fast sideways, and might then bounce off.", "r²SCAN": 7.86}, {"member": "ZnBr from atom 80, with 4 bonds to Br, O and Zn", "note": "After a weaker kick it comes back while moving fast sideways, and might then bounce off.", "r²SCAN": 11.9}]}, {"quantity": "the frozen removal energy, in eV", "methods_and_checks": ["In VASP, on few k-points. The energy to take the kicked atoms far away with every atom frozen, theirs and the slab's, as single points on the r²SCAN structure. The slab and the free atoms are each neutral, and each the lowest that a few starting spins led to. The other methods start from r²SCAN's electronic states, and only rVV10 has long-range dispersion. Nothing relaxes, so it's more than a desorption energy. It can't be measured."], "members": [{"member": "Br from atom 92, with 3 bonds to Zn", "r²SCAN": 4.7, "r²SCAN+rVV10": 4.86, "PBEsol": 4.63, "RPBE": 3.92, "HSE06": 4.57}, {"member": "ZnBr from atom 80, with 4 bonds to Br, O and Zn", "r²SCAN": 6.6, "r²SCAN+rVV10": 6.91, "PBEsol": 6.41, "RPBE": 4.88, "HSE06": 6.46}], "agreement": {"margin": 0.1, "all methods": {"on_each_member's_sign": {"agree": 2, "disagree": 0}, "on_each_pair's_order": {"agree": 1, "disagree": 0}}, "r²SCAN+rVV10 against r²SCAN": {"on_each_member's_sign": {"agree": 2, "disagree": 0}, "on_each_pair's_order": {"agree": 1, "disagree": 0}, "mean_difference": 0.235, "mean_absolute_difference_as_percent_of_the_mean_size": 4.2, "mean_absolute_difference_in_changes_between_members_as_percent_of_their_mean_size": 7.9}, "PBEsol against r²SCAN": {"on_each_member's_sign": {"agree": 2, "disagree": 0}, "on_each_pair's_order": {"agree": 1, "disagree": 0}, "mean_difference": -0.13, "mean_absolute_difference_as_percent_of_the_mean_size": 2.3, "mean_absolute_difference_in_changes_between_members_as_percent_of_their_mean_size": 6.3}, "RPBE against r²SCAN": {"on_each_member's_sign": {"agree": 2, "disagree": 0}, "on_each_pair's_order": {"agree": 1, "disagree": 0}, "mean_difference": -1.25, "mean_absolute_difference_as_percent_of_the_mean_size": 22.1, "mean_absolute_difference_in_changes_between_members_as_percent_of_their_mean_size": 49.5}, "HSE06 against r²SCAN": {"on_each_member's_sign": {"agree": 2, "disagree": 0}, "on_each_pair's_order": {"agree": 1, "disagree": 0}, "mean_difference": -0.135, "mean_absolute_difference_as_percent_of_the_mean_size": 2.4, "mean_absolute_difference_in_changes_between_members_as_percent_of_their_mean_size": 0.5}}}]}